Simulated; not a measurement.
{"formula": "Y5Si3", "space_group": "I4/mcm", "property": "phonon-limited electrical resistivity", "method": {"name": "An attempt at harmonic phonons and their coupling to the electrons by linear response in r²SCAN, without spin–orbit coupling, and then at the Boltzmann equation, whose result our own script scales to the converged plasma energy", "program": "dft", "known_error": "In our tests it gave 0.35 to 1.6 times the measured resistivities of 37 compounds, and typically 0.85 times."}, "notes": ["The DFT code relaxed the crystal again in r²SCAN, where its volume is the same. Linear response gave its harmonic phonons and their coupling to the electrons, on a mesh that stands for a supercell 14 Å wide. The electrons' smearing of 0.4 eV, with which the phonons were calculated, can hide a weak charge-density wave. For the sums over the Fermi surface, the phonons and their coupling were interpolated onto a much denser mesh.", "Spin fluctuations are left out, and if they are strong here they would add to the resistivity."], "caution": "Some of these results are doubtful; see the notes after them.", "structure": {"cell": {"a": 7.552, "c": 13.634}, "sites": [["Y", "4c", 0, 0, 0], ["Y", "16l", 0.1711, 0.6711, 0.1442], ["Si", "4a", 0, 0, 0.25], ["Si", "8h", 0.375, 0.875, 0]], "relaxed_in": "r²SCAN", "starting_structure": "a calculated one from the Alexandria database"}, "values": {"resistivity_300K_microohm_cm": null}, "ground_state": {"method": "r²SCAN", "program": "dft", "energy_above_hull_meV_per_atom": 62, "magnetic_order": "ferromagnetic"}, "notes_on_the_results": {"notes": ["No value is given. The ground state has moments, which a run in PBEsol didn't keep, and this calculation is of the crystal without them.", "Its Fermi surface has features that are too fine for the mesh. There were 2 runs, in which the phonons' mesh, the k-points and the Fermi surface's mesh stood for supercells of the following widths. At 14, 27 and 81 Å, the Fermi surface wasn't well resolved, and λ was 0.94. At 14, 27 and 108 Å, the Fermi surface wasn't well resolved, and λ was 0.95. No larger mesh was tried, by our limits on a calculation's memory and time. The run's numbers follow all the same. They may be far off.", "By the Boltzmann equation, phonons give a perfect crystal 225 μΩ cm at 300 K, as the inverse of its mean conductivity. It is 184 in the plane of a and b, and 406 along c.", "Carriers, in r²SCAN: a plasma energy of 1.91 eV, 1.18 states per eV per atom at the Fermi level, and a root mean square speed of 0.17 × 10⁶ m/s. The plasma energy is a root mean square over directions. It is 2.10 in the plane of a and b, and 1.44 along c. The density of states is averaged over much less than 0.1 eV, and a mean over that range differs from it.", "Scattering: λ = 0.95, and λ_tr = 1.01 with each collision counted by how much it turns the current. Half of λ_tr comes from phonons under 11.4 meV. The lifetime, by Drude's formula, is 5.98 fs.", "In μΩ cm, the resistivity is 1207 λ_tr over the square of the plasma energy in eV, times 0.97 for how fully 300 K excites the phonons, and times 0.69 for the rest: the current favours the states that scatter least, and the bands change within kT of the Fermi level. With only the temperature and the phonons' excitation changed, as in Ziman's formula, it rises by 0.351% per K at 300 K, and falls to 44.3 μΩ cm at 77 K, where that formula errs high. Half of the resistivity at 77 K comes from phonons under 5.3 meV.", "The mean free path, weighted by the current, is 1.54 nm. That is so short that a real crystal's resistivity would begin to saturate, below this value. A square wire 8 nm wide along a, the best of three directions at right angles, would have 211 μΩ cm, if its walls scatter every electron diffusely. Wires in other directions may differ: in our two tests on cubic metals, they gave up to 7% more in NiAl, and about twice as much in ReO₃.", "By Drude's formula, the resistivity is scaled from the plasma energy on the Fermi surface's mesh to the converged one. The mean free path isn't scaled, and its change with the mesh isn't given. With an eighth of the points on the mesh for the Fermi surface, the resistivity comes out within 1%, and the wire's differs by under 1%. The density of states on the mesh for the Fermi surface is 18% above the converged one, so λ is probably about as much too high. The figure that is given for the states at the Fermi level is the converged one, and not the mesh's. These numbers are from the run at 14, 27 and 108 Å. The phonons were calculated directly at none of the wavevectors that would double the primitive cell, so an instability there could be missed.", "The remaining notes are on the crystal's structure and ground state.", "The crystal lies 62 meV per atom above another structure of this formula, one from the Materials Project in space group P6_3/mcm.", "DFT often gives a metal weak moments that the real one lacks, so this one's may not be real."]}, "run_times": {"this_property": ["r²SCAN single point, 2 runs (16 atoms): 9 s (3×3×3 k-mesh) and 25 s (245 k-points) on 4 vCPUs (Intel Xeon).", "r²SCAN relaxation (16 atoms, 5×5×5 k-mesh, 4 steps): 6 s on 16 vCPUs (AMD EPYC).", "r²SCAN DFPT electron–phonon coupling with its ground state, Boltzmann resistivity and Eliashberg equations, 2 runs (16 atoms, 72 k-points, 9-point q-mesh): 38 min (4,608-point fine k- and q-mesh) and 56 min (1,944-point fine k- and q-mesh) on 60 vCPUs.", "Together these used 95 vCPU-hours."]}}